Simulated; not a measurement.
{"formula": "Sc4Ge3", "space_group": "I-43d", "property": "plasma frequency and Fermi velocity", "method": {"name": "r²SCAN", "program": "The DFT code and BoltzTraP2 26.3.1", "known_error": "In our tests on 28 metals, its plasma frequencies missed the measured ones by 13% in the median and were mostly too high, most of all in the magnets Fe and FeSn, at 1.7 and 2.6 times the measured."}, "notes": ["BoltzTraP2 interpolated the bands from 195 irreducible k-points. The sums over the Fermi surface are at 300 K, without spin–orbit coupling. The plasma frequency is Drude's, unscreened. All electrons are taken to have one mean free path λ, which isn't calculated. Correlations that make electrons heavier are left out."], "caution": "Some of these results are doubtful; see the notes after them.", "structure": {"cell": {"a": 8.256}, "sites": [["Sc", "16c", 0.0681, 0.0681, 0.0681], ["Ge", "12a", 0.375, 0, 0.25]], "relaxed_in": "r²SCAN", "starting_structure": "a calculated one from the Open Quantum Materials Database"}, "values": {"plasma_frequency_eV": 0.75, "rms_fermi_velocity_1e5_m_per_s": 2.1, "resistivity_times_mean_free_path_1e-16_ohm_m2": 247}, "ground_state": {"method": "r²SCAN", "program": "dft", "energy_above_hull_meV_per_atom": 0, "magnetic_order": "none"}, "notes_on_the_results": {"notes": ["In this method it has few carriers, whose number rests on a slight overlap of the bands, so these figures are only rough.", "The remaining notes are on the crystal's structure and ground state.", "The ground state's bands, in r²SCAN, touch or overlap only slightly, and that functional can close a real gap."]}, "run_times": {"this_property": ["r²SCAN single point with band energies, 2 runs (14 atoms, 6×6×6 k-mesh): 21 s (bands at 20 k-points) and 26 s (bands at 35 k-points) on 4 vCPUs (AMD EPYC).", "r²SCAN single point with band energies, 5 runs (14 atoms, 6×6×6 k-mesh): from 16 s (bands at 84 k-points) to 41 s (bands at 320 k-points) on 16 vCPUs, summing to 2.3 min.", "BoltzTraP2, band interpolation and Boltzmann transport, 4 runs (14 atoms, 9 bands): from 2 s (20 irreducible k-points) to 3 s (195 irreducible k-points) on 4 vCPUs (Intel Xeon), summing to 10 s.", "Together these used 40 vCPU-minutes."]}}